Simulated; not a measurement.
{"formula": "Sr4CaGe3", "space_group": "I4/mcm", "property": "plasma frequency and Fermi velocity", "method": {"name": "r²SCAN", "program": "The DFT code and BoltzTraP2 26.3.1", "known_error": "In our tests on 28 metals, its plasma frequencies missed the measured ones by 13% in the median and were mostly too high, most of all in the magnets Fe and FeSn, at 1.7 and 2.6 times the measured."}, "notes": ["BoltzTraP2 interpolated the bands from 657 irreducible k-points. The sums over the Fermi surface are at 300 K, without spin–orbit coupling. The plasma frequency is Drude's, unscreened. All electrons are taken to have one mean free path λ, which isn't calculated. Correlations that make electrons heavier are left out."], "caution": "Some of these results are doubtful; see the notes after them.", "structure": {"cell": {"a": 7.997, "c": 15.946}, "sites": [["Sr", "16l", 0.1804, 0.6804, 0.1383], ["Ca", "4c", 0, 0, 0], ["Ge", "4a", 0, 0, 0.25], ["Ge", "8h", 0.3841, 0.8841, 0]], "relaxed_in": "r²SCAN", "starting_structure": "a calculated one, made by putting other elements into a structure from the Materials Project or the Crystallography Open Database and relaxing it with the learned potential PET-OMat"}, "values": {"plasma_frequency_eV": 0.46, "rms_fermi_velocity_1e5_m_per_s": 2.04, "resistivity_times_mean_free_path_1e-16_ohm_m2": 703}, "ground_state": {"method": "r²SCAN", "program": "dft", "energy_above_hull_meV_per_atom": 12, "magnetic_order": "none"}, "notes_on_the_results": {"notes": ["On their own k-mesh, these sums have 0.062 states per eV and atom at the Fermi level.", "The resistivity times λ is 715 × 10⁻¹⁶ Ω m² in the ab plane and 680 along c, with a harmonic mean of 703.", "In this method it has few carriers, whose number rests on a slight overlap of the bands, so these figures are only rough.", "The remaining notes are on the crystal's structure and ground state.", "The ground state's bands, in r²SCAN, touch or overlap only slightly, and that functional can close a real gap."]}, "run_times": {"this_property": ["r²SCAN single point with band energies, 2 runs (16 atoms, 5×5×5 k-mesh): 23 s (bands at 20 k-points) and 61 s (bands at 50 k-points) on 4 vCPUs (Intel Xeon).", "r²SCAN single point with band energies, 3 runs (16 atoms, 5×5×5 k-mesh): from 4 s (bands at 320 k-points) to 4 s (bands at 657 k-points) on one H100 GPU, summing to 12 s.", "r²SCAN single point with band energies, 4 runs (16 atoms, 5×5×5 k-mesh): from 12 s (bands at 105 k-points) to 97 s (bands at 301 k-points) on 16 vCPUs, summing to 2.6 min.", "BoltzTraP2, band interpolation and Boltzmann transport, 5 runs (16 atoms, 6 bands): from 2 s (105 irreducible k-points) to 5 s (657 irreducible k-points) on 4 vCPUs (Intel Xeon), summing to 18 s.", "Together these used 48 vCPU-minutes and 12 s of an H100."]}}